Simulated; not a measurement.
{"formula": "Y8C5", "space_group": "C2/m", "property": "electric field gradients and quadrupole couplings", "method": {"name": "r²SCAN", "program": "dft", "known_error": "In our tests on 74 crystals, 83 quadrupole couplings of various elements lay typically 10% from the measured ones, and within 25% four times in five, though small ones can be far off."}, "notes": ["The gradients are for atoms at rest. Vzz is the tensor's principal value of largest size. A site's number counts its element's sites in the structure's order."], "caution": "Some of these results are doubtful; see the notes after them.", "values": {"sites": {"Y1": {"Vzz_1e21_V_per_m2": -8.67, "asymmetry": 0.37}, "Y2": {"Vzz_1e21_V_per_m2": -3.33, "asymmetry": 0.54}, "Y3": {"Vzz_1e21_V_per_m2": -9.13, "asymmetry": 0.09}, "C1": {"Vzz_1e21_V_per_m2": -1.06, "asymmetry": 0.31, "Vzz_axis": "along a"}, "C2": {"Vzz_1e21_V_per_m2": 0.8, "asymmetry": 0.34, "Vzz_axis": "at 64° to its shortest bond (to Y)"}, "C3": {"Vzz_1e21_V_per_m2": 0.83, "asymmetry": 0.4, "Vzz_axis": "at 69° to its shortest bond (to Y)"}}}, "structure": {"cell": {"a": 12.181, "b": 7.158, "c": 8.647, "beta": 133.87}, "sites": [["Y", "4i", 0.0184, 0, 0.318], ["Y", "4i", 0.4726, 0, 0.6644], ["Y", "8j", 0.2184, 0.2373, 0.165], ["C", "2a", 0, 0, 0], ["C", "4h", 0, 0.2567, 0.5], ["C", "4i", 0.2703, 0, 0.0031]], "relaxed_in": "r²SCAN", "starting_structure": "a calculated one from the Alexandria database"}, "ground_state": {"method": "r²SCAN", "program": "dft", "energy_above_hull_meV_per_atom": 56, "magnetic_order": "none"}, "notes_on_the_results": {"notes": ["By Löwdin's projections, C1's p orbital along the axis of Vzz holds 1.17 electrons, and the two across it 1.17 each on average; C2's p orbital along the axis of Vzz holds 1.15 electrons, and the two across it 1.18 each on average; C3's p orbital along the axis of Vzz holds 1.13 electrons, and the two across it 1.18 each on average. These counts move charge from anions to cations, so they compare only between sites with like neighbours, and to about 0.03 electron. In our tests an imbalance of under 0.2 electron followed the gradient poorly.", "At Y1, Y2 and Y3, a coarser mesh of k-points may change the gradient by up to a quarter, or by 0.04 × 10²¹ V/m² where it is small."]}, "run_times": {"this_property": ["r²SCAN single point with electric field gradients, 2 runs (13 atoms): 9 s (7×7×7 k-mesh) and 15 s (9×9×9 k-mesh) on 16 vCPUs (AMD EPYC).", "r²SCAN single point (13 atoms, 7×7×7 k-mesh): 17 s on 16 vCPUs (AMD EPYC).", "Together these used 11 vCPU-minutes."]}}